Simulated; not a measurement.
{"material": "amorphous SiO₂/largely crystalline HfO₂ with an oxide layer of Tb", "family": "dipole layers between amorphous silica and largely crystalline hafnia", "design": {"dopant": "Tb", "codopant": null, "share": 50}, "added_cations_1e14_per_cm2": {"Tb": 7.26}, "method": "Learned potentials made this structure. NEP89 quenched the two films, and PET-MAD relaxed them, and then, with every mass set to 25 u, melted the middle of the stack at 5000 K, held it at 3200 K for 4.5 ps, cooled it to 1400 K in 9 ps and then to 100 K, and relaxed it. r²SCAN in our DFT code at 500 eV (PAW, Γ point, dipole correction) then relaxed it for up to 12 steps, towards 0.12 eV/Å. Atoms tagged 0 stayed where the potentials put them, and those tagged 2 moved as one body. The undoped stacks' and crystalline oxides' values were calculated beforehand in our DFT code, with the same PAW files. A threshold shift is the vacuum step of a blank, which is the same stack with a layer of HfO₂, less this stack's. The learned potential is poor for open 4f shells, so it melted Y in place of Tb, and only the DFT relaxation tells the two apart. There Tb is trivalent, with its 4f electrons held in the core, so their levels are left out of the gap.", "check_against_measurements": "This method missed its check: for six elements, differences between mean shifts were 0.32 V off, where 0.25 was allowed and predicting no change gives 0.44. That supports a large change's direction, and not its size. The other quantities are unchecked. No measured shift was compared for Tb.", "limits": "There is no silicon channel, gate metal or fixed charge, and the layer was put at the interface by hand. The potentials have no explicit long-range electrostatics. PET-MAD's energies favour large dipoles more than r²SCAN's do, so it probably exaggerates differences between layers. The slab's free faces can set its gap. The melt's height is fixed by an assumed volume for each oxide, which the added thickness mostly repeats.", "note": "This is one small glass. Its step scatters from glass to glass by 0.6 to 1.2 V, depending on the layer, so only the mean of many is a prediction. A state's shares are as our DFT code divides it among the atoms, and another division would give other shares.", "caution": "Some of these results are doubtful; see the notes after them.", "zero_of_the_shifts": "The blank only adds HfO₂ to HfO₂, which should shift nothing, yet its vacuum step lies 0.26 ± 0.05 V from that of the stack with no layer, for an unknown cause. So the zero of these shifts is unsure by about that much, and those from the blank were mostly more negative than the measured ones.", "threshold_shift_of_all_cells_V": {"mean": -0.387, "standard_error": 0.08, "cells": 128, "mean_from_the_stack_with_no_layer": -0.123}, "r2SCAN": {"vacuum_step_hafnia_less_silica_eV": -2.157, "slab_gap_eV": 3.921, "highest_filled_state_shares": {"O": 0.95, "Si": 0.03, "Hf": 0.0, "Tb": 0.02}, "lowest_empty_state_shares": {"O": 0.49, "Si": 0.01, "Hf": 0.45, "Tb": 0.05}, "threshold_shift_V": 0.381, "largest_force_left_eV_per_angstrom": 0.102, "dopants": {"Tb": {"effective_coordination_number": 5.84, "oxygen_bond_angstrom": 2.313, "share_of_its_oxygens_on_Si": 0.49, "share_of_its_oxygens_on_Hf": 0.59}}, "Si_O_Si_bridges": 40, "oxygens_on_one_Si": 16, "O_O_bonds": 0}, "structure_from_the_learned_potentials": {"cell_angstrom": [10.5, 10.5, 30.0], "elements": "O O Si O Si Si Si O O O O Si O O O O O O O Si O Si O Si O Si Si O O Si O Si O O O O O Si O O Si O Si Si O O Si O O O O Si Si O O O Si O Si O O O O O O O O Si O Si Si O O O O O Hf O O Hf Hf Hf O O Hf O O O O O Hf O O Hf Hf Hf Hf O O O O O Hf O Hf O O O Hf O O O O O O O Hf Hf Hf Hf Hf O Hf Hf O O O O O O Hf O O Hf O O O Hf O O Hf O O O Tb Tb O O Tb O O O Tb Tb O O O O Tb Tb O Tb O O", "tags": "10101110010010010110101010010010010000111011101000000100111001110110001011212111111121122221121212111121122121122222111111212111111121111221111111111111111111111111", "positions_angstrom": [[3.537, 1.291, 10.215], [4.858, 1.587, 7.865], [4.838, 6.643, 9.756], [4.294, 5.002, 6.943], [3.975, 1.882, 11.644], [7.091, 2.274, 12.211], [4.612, 10.363, 15.478], [9.667, 4.363, 6.347], [8.791, 8.791, 8.491], [5.562, 1.956, 11.76], [9.619, 6.216, 8.011], [8.195, 3.984, 6.968], [4.067, 5.631, 10.787], [8.882, 0.385, 5.396], [7.023, 5.058, 6.612], [10.156, 4.067, 10.592], [2.601, 3.229, 6.131], [4.518, 4.989, 13.457], [9.285, 0.373, 10.068], [2.325, 1.642, 6.232], [1.339, 4.876, 16.441], [7.65, 1.052, 6.242], [6.988, 2.899, 13.702], [9.894, 7.629, 8.747], [3.426, 0.719, 12.702], [5.708, 5.776, 7.2], [1.197, 8.036, 6.471], [9.774, 6.317, 12.69], [0.794, 8.129, 8.069], [0.125, 5.529, 6.917], [5.668, 7.668, 10.613], [8.999, 10.402, 8.496], [2.305, 1.253, 7.835], [4.299, 9.307, 14.288], [0.942, 1.291, 5.49], [7.701, 0.554, 7.794], [5.988, 5.991, 8.787], [3.509, 1.893, 8.742], [8.062, 0.931, 12.402], [7.989, 8.174, 11.631], [3.506, 4.937, 12.174], [0.524, 9.231, 5.619], [6.387, 8.215, 11.924], [3.985, 9.629, 12.702], [3.25, 3.304, 11.902], [8.339, 3.732, 8.565], [2.574, 5.863, 16.313], [3.242, 3.494, 8.752], [4.696, 9.592, 7.308], [5.389, 7.23, 6.538], [7.774, 2.646, 6.189], [4.857, 0.524, 6.607], [4.173, 8.086, 7.216], [8.136, 5.696, 10.596], [3.883, 7.493, 8.709], [3.593, 0.827, 5.623], [8.634, 4.184, 10.132], [9.743, 7.069, 15.625], [8.968, 6.868, 11.376], [1.544, 5.079, 7.577], [6.196, 0.616, 5.708], [0.014, 1.779, 12.247], [7.722, 3.186, 11.061], [10.104, 7.425, 10.333], [0.556, 6.672, 5.85], [10.312, 9.82, 12.479], [2.033, 5.51, 12.563], [10.387, 0.167, 5.976], [2.803, 8.039, 6.355], [2.924, 4.26, 7.346], [9.561, 0.534, 11.696], [10.269, 0.291, 7.586], [4.942, 2.775, 21.306], [8.396, 1.031, 21.812], [6.022, 4.518, 22.78], [0.359, 0.848, 20.3], [1.747, 6.265, 23.757], [4.956, 6.25, 21.318], [8.18, 9.828, 16.02], [3.451, 1.277, 17.85], [8.669, 5.465, 15.722], [3.718, 8.277, 18.078], [2.529, 9.861, 18.114], [8.41, 8.038, 21.802], [9.432, 1.016, 23.535], [7.47, 2.626, 20.113], [7.038, 3.156, 16.334], [6.02, 1.018, 22.787], [8.218, 2.766, 23.882], [3.077, 8.016, 23.718], [6.91, 6.27, 22.162], [2.953, 1.142, 19.928], [4.101, 5.298, 16.196], [1.747, 9.762, 23.761], [4.037, 8.012, 21.91], [6.91, 2.767, 22.162], [8.901, 1.139, 19.804], [8.216, 6.26, 23.877], [8.19, 7.828, 17.952], [8.009, 1.237, 17.978], [10.028, 6.009, 19.695], [0.513, 8.19, 20.602], [9.434, 4.516, 23.522], [7.544, 6.416, 20.104], [1.497, 2.668, 19.946], [3.073, 1.014, 23.708], [10.496, 2.758, 22.819], [4.929, 9.209, 16.621], [6.91, 9.768, 22.165], [8.394, 4.507, 21.753], [2.548, 6.3, 21.923], [8.216, 9.762, 23.888], [10.495, 6.264, 22.821], [10.494, 9.762, 22.83], [6.02, 8.018, 22.789], [0.707, 4.511, 24.595], [3.95, 4.514, 21.842], [3.997, 1.014, 21.865], [6.772, 6.313, 18.026], [8.595, 4.56, 19.67], [0.719, 3.011, 15.976], [5.549, 7.764, 18.589], [9.432, 8.016, 23.531], [9.14, 7.926, 19.82], [3.075, 4.518, 23.707], [5.354, 0.778, 18.51], [10.309, 9.277, 18.429], [2.498, 9.817, 21.858], [8.649, 5.118, 17.629], [1.701, 2.384, 17.89], [6.367, 2.588, 18.15], [5.006, 9.769, 21.307], [0.707, 1.016, 24.604], [9.859, 8.915, 16.425], [10.018, 3.104, 19.578], [3.108, 8.126, 19.98], [2.606, 4.367, 20.078], [1.746, 2.763, 23.755], [0.706, 8.01, 24.602], [7.851, 9.794, 20.017], [1.511, 9.758, 19.922], [2.532, 6.961, 15.107], [6.726, 6.13, 15.96], [2.44, 2.674, 21.899], [1.635, 6.325, 19.903], [1.137, 0.584, 13.876], [2.527, 6.726, 17.762], [3.278, 0.704, 15.868], [8.052, 1.479, 15.218], [4.546, 2.854, 17.253], [5.8, 0.914, 15.275], [5.477, 9.612, 12.057], [4.823, 6.877, 14.686], [6.876, 9.721, 17.87], [9.673, 3.929, 14.9], [10.245, 1.273, 15.596], [6.483, 4.502, 18.843], [0.748, 9.224, 15.036], [5.177, 3.405, 15.17], [1.053, 7.625, 13.441], [2.751, 8.669, 12.418], [0.358, 4.008, 12.589], [6.19, 7.373, 13.248], [1.69, 2.77, 14.36]]}, "structure_after_r2SCAN": {"cell_angstrom": [10.5, 10.5, 30.0], "elements": "O O Si O Si Si Si O O O O Si O O O O O O O Si O Si O Si O Si Si O O Si O Si O O O O O Si O O Si O Si Si O O Si O O O O Si Si O O O Si O Si O O O O O O O O Si O Si Si O O O O O Hf O O Hf Hf Hf O O Hf O O O O O Hf O O Hf Hf Hf Hf O O O O O Hf O Hf O O O Hf O O O O O O O Hf Hf Hf Hf Hf O Hf Hf O O O O O O Hf O O Hf O O O Hf O O Hf O O O Tb Tb O O Tb O O O Tb Tb O O O O Tb Tb O Tb O O", "tags": "10101110010010010110101010010010010000111011101000000100111001110110001011212111111121122221121212111121122121122222111111212111111121111221111111111111111111111111", "positions_angstrom": [[3.536, 1.308, 10.216], [4.858, 1.587, 7.865], [4.868, 6.692, 9.728], [4.294, 5.002, 6.943], [3.998, 1.994, 11.591], [7.106, 2.371, 12.148], [4.594, 10.521, 15.254], [9.667, 4.363, 6.347], [8.791, 8.791, 8.491], [5.584, 2.071, 11.667], [9.619, 6.216, 8.011], [8.195, 3.984, 6.968], [4.096, 5.709, 10.758], [8.882, 0.385, 5.396], [7.023, 5.058, 6.612], [10.179, 4.205, 10.501], [2.601, 3.229, 6.131], [4.471, 5.149, 13.384], [9.26, 0.414, 10.053], [2.325, 1.642, 6.232], [1.346, 5.04, 16.268], [7.65, 1.052, 6.242], [6.978, 3.072, 13.592], [9.894, 7.629, 8.747], [3.468, 0.848, 12.66], [5.708, 5.776, 7.2], [1.197, 8.036, 6.471], [9.658, 6.364, 12.682], [0.794, 8.129, 8.069], [0.125, 5.529, 6.917], [5.706, 7.787, 10.479], [8.999, 10.402, 8.496], [2.305, 1.253, 7.835], [4.328, 9.424, 14.091], [0.942, 1.291, 5.49], [7.701, 0.554, 7.794], [5.988, 5.991, 8.787], [3.509, 1.893, 8.742], [8.064, 1.027, 12.401], [8.017, 8.292, 11.506], [3.47, 5.045, 12.105], [0.524, 9.231, 5.619], [6.412, 8.355, 11.778], [3.996, 9.754, 12.515], [3.27, 3.405, 11.849], [8.339, 3.732, 8.565], [2.549, 6.062, 16.121], [3.242, 3.494, 8.752], [4.696, 9.592, 7.308], [5.389, 7.23, 6.538], [7.774, 2.646, 6.189], [4.857, 0.524, 6.607], [4.173, 8.086, 7.216], [8.101, 5.766, 10.538], [3.883, 7.493, 8.709], [3.593, 0.827, 5.623], [8.647, 4.269, 10.08], [9.756, 7.236, 15.414], [8.926, 6.928, 11.329], [1.544, 5.079, 7.577], [6.196, 0.616, 5.708], [0.006, 1.863, 12.178], [7.787, 3.252, 11.019], [10.132, 7.429, 10.336], [0.556, 6.672, 5.85], [10.32, 9.891, 12.431], [1.991, 5.617, 12.435], [10.387, 0.167, 5.976], [2.803, 8.039, 6.355], [2.924, 4.26, 7.346], [9.555, 0.607, 11.666], [10.269, 0.291, 7.586], [4.897, 2.973, 21.008], [8.352, 1.225, 21.53], [5.967, 4.718, 22.494], [0.311, 1.045, 20.069], [1.692, 6.465, 23.47], [4.907, 6.448, 21.033], [8.18, 9.987, 15.771], [3.412, 1.435, 17.616], [8.645, 5.662, 15.427], [3.67, 8.463, 17.841], [2.466, 10.035, 17.86], [8.35, 8.242, 21.531], [9.378, 1.216, 23.248], [7.431, 2.792, 19.842], [6.972, 3.371, 16.169], [5.966, 1.218, 22.501], [8.164, 2.966, 23.595], [3.022, 8.216, 23.432], [6.855, 6.471, 21.875], [2.903, 1.326, 19.676], [4.1, 5.544, 16.116], [1.693, 9.962, 23.474], [3.987, 8.21, 21.637], [6.856, 2.967, 21.876], [8.863, 1.312, 19.522], [8.162, 6.46, 23.591], [8.165, 8.014, 17.697], [7.951, 1.424, 17.695], [9.966, 6.211, 19.428], [0.459, 8.378, 20.359], [9.379, 4.717, 23.236], [7.499, 6.618, 19.837], [1.445, 2.851, 19.699], [3.018, 1.214, 23.422], [10.441, 2.958, 22.532], [4.886, 9.37, 16.399], [6.856, 9.968, 21.879], [8.34, 4.699, 21.468], [2.506, 6.493, 21.648], [8.161, 9.962, 23.601], [10.44, 6.464, 22.535], [10.44, 9.962, 22.544], [5.965, 8.218, 22.502], [0.653, 4.711, 24.308], [3.894, 4.713, 21.556], [3.947, 1.211, 21.59], [6.728, 6.488, 17.76], [8.566, 4.756, 19.376], [0.711, 3.177, 15.832], [5.506, 7.925, 18.33], [9.378, 8.216, 23.244], [9.088, 8.122, 19.571], [3.02, 4.718, 23.42], [5.29, 0.94, 18.277], [10.23, 9.532, 18.237], [2.451, 10.015, 21.59], [8.614, 5.328, 17.348], [1.669, 2.548, 17.675], [6.293, 2.775, 17.942], [4.954, 9.967, 21.029], [0.652, 1.216, 24.317], [9.841, 9.081, 16.226], [9.972, 3.29, 19.302], [3.06, 8.327, 19.731], [2.568, 4.548, 19.814], [1.692, 2.963, 23.468], [0.651, 8.211, 24.316], [7.77, 9.992, 19.76], [1.45, 9.947, 19.666], [2.511, 7.105, 14.875], [6.712, 6.321, 15.712], [2.4, 2.87, 21.63], [1.58, 6.506, 19.621], [1.202, 0.717, 13.798], [2.41, 6.981, 17.52], [3.247, 0.843, 15.624], [8.075, 1.674, 15.107], [4.474, 3.042, 17.059], [5.796, 1.062, 15.12], [5.495, 9.75, 11.885], [4.827, 7.085, 14.544], [6.832, 9.891, 17.59], [9.644, 4.036, 14.759], [10.286, 1.409, 15.471], [6.459, 4.694, 18.615], [0.788, 9.353, 14.916], [5.134, 3.583, 14.979], [1.0, 7.791, 13.253], [2.753, 8.817, 12.228], [0.321, 4.122, 12.518], [6.219, 7.485, 13.079], [1.725, 2.942, 14.255]]}, "notes_on_the_results": {"known_limit": "Where our DFT code holds a lanthanide's 4f shell in the core, it uses pslibrary's PAW files with an added f projector. That projector was set by agreement with VASP, so a repeat in VASP isn't wholly independent. "}, "run_times": ["melt and quench of 2 cells with the learned potential PET-MAD, 64 runs (164 atoms): 2,140 to 5,360 s each on 4 vCPUs (AMD EPYC, Intel Xeon).", "r²SCAN relaxation in our DFT code, 128 runs (164 atoms): 125 to 1,209 s each on 16 vCPUs (AMD EPYC, Intel Xeon).", "HSE06 single point in our DFT code, 4 runs (164 atoms): 485 to 1,834 s each on 16 vCPUs (AMD EPYC, Intel Xeon)."]}